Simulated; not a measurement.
{"formula": "RbNaGe2As2", "space_group": "P3m1", "property": "electric field gradients and quadrupole couplings", "method": {"name": "r²SCAN+rVV10", "program": "dft", "known_error": "In our tests on 74 crystals, 83 quadrupole couplings of various elements lay typically 10% from the measured ones, and within 25% four times in five, though small ones can be far off."}, "notes": ["The gradients are for atoms at rest. Vzz is the tensor's principal value of largest size. A coupling is the size of eQVzz/h, for the isotope's tabulated quadrupole moment Q (Stone, IAEA, INDC(NDS)-0833, 2021). A site's number counts its element's sites in the structure's order."], "caution": "The crystal's structure or ground state is in some doubt; see the notes after the results.", "structure": {"cell": {"a": 3.842, "c": 12.075}, "sites": [["Rb", "1a", 0, 0, 0], ["Na", "1b", "1/3", "2/3", 0.4987], ["Ge", "1c", "2/3", "1/3", 0.3148], ["Ge", "1c", "2/3", "1/3", 0.7727], ["As", "1a", 0, 0, 0.6724], ["As", "1b", "1/3", "2/3", 0.2147]], "relaxed_in": "r²SCAN+rVV10", "starting_structure": "a calculated one from the Open Quantum Materials Database"}, "values": {"sites": {"Rb": {"Vzz_1e21_V_per_m2": -7.66, "asymmetry": 0.0, "isotope": "87Rb", "quadrupole_coupling_size_MHz": 24.7, "highest_NQR_line_MHz": 12.4}, "Na": {"Vzz_1e21_V_per_m2": -0.088, "asymmetry": 0.0, "isotope": "23Na", "quadrupole_coupling_size_MHz": 0.222, "highest_NQR_line_MHz": 0.111}, "Ge1": {"Vzz_1e21_V_per_m2": -9.69, "asymmetry": 0.0, "isotope": "73Ge", "quadrupole_coupling_size_MHz": 45.9, "highest_NQR_line_MHz": 7.65}, "Ge2": {"Vzz_1e21_V_per_m2": -10.2, "asymmetry": 0.0, "isotope": "73Ge", "quadrupole_coupling_size_MHz": 48.3, "highest_NQR_line_MHz": 8.05}, "As1": {"Vzz_1e21_V_per_m2": -8.89, "asymmetry": 0.0, "Vzz_axis": "along c", "isotope": "75As", "quadrupole_coupling_size_MHz": 66.8, "highest_NQR_line_MHz": 33.4}, "As2": {"Vzz_1e21_V_per_m2": -10.1, "asymmetry": 0.0, "Vzz_axis": "along c", "isotope": "75As", "quadrupole_coupling_size_MHz": 76.3, "highest_NQR_line_MHz": 38.2}}}, "ground_state": {"method": "r²SCAN+rVV10", "program": "dft", "energy_above_hull_meV_per_atom": 49, "magnetic_order": "none"}, "notes_on_the_results": {"notes": ["By Löwdin's projections, As1's p orbital along the axis of Vzz holds 1.40 electrons, and the two across it 1.15 each on average; As2's p orbital along the axis of Vzz holds 1.42 electrons, and the two across it 1.14 each on average. These counts move charge from anions to cations, so they compare only between sites with like neighbours, and to about 0.03 electron. In our tests such counts followed large changes of a gradient, but not always those of about 10%.", "The remaining notes are on the crystal's structure and ground state.", "At its size, the gap in r²SCAN+rVV10 is typically 20 to 40% too narrow, by our tests, and can be under half the real one."]}, "run_times": {"this_property": ["r²SCAN+rVV10 single point with electric field gradients (6 atoms, 300 k-points): 22 s on 4 vCPUs (Intel Xeon).", "r²SCAN+rVV10 single point (6 atoms, 300 k-points): 29 s on 4 vCPUs (Intel Xeon).", "Together these used 3.4 vCPU-minutes."]}}